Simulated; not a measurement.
{"formula": "K3RuO5", "space_group": "P3_121", "property": "relaxed structure and formation energy", "method": {"name": "r²SCAN", "program": "dft", "known_error": "On oxides and halides in our tests, it missed measured formation enthalpies by 0.07 eV per atom and volumes by 1% on average. Its competing phases and elements may have used any of our builds. Put on one zero, their energies agreed within 0.13 meV per atom in nine of ten, but about one magnetic run in fifty ended in another state."}, "notes": ["A learned potential took the relaxation's first steps, and DFT finished it. No distortion of lower symmetry was looked for, except any that an order of spins or orbitals brings, so the crystal may be unstable against one.", "The hull is built from a list of measured and predicted phases of these elements, in the same method. Most of those were relaxed by a learned potential and then loosely by DFT, which in a few left the potential's cell as it was.", "In our tests the cohesive energies of 22 transition metals missed by 0.4 eV per atom on average, and a compound carries its elements' errors in proportion.", "A label such as K1 counts that element's sites, in the structure's order.", "The formation energy is relative to bcc K, hcp Ru and O₂ molecules.", "Our list of phases has no other structure of this formula, so none was compared.", "The calculation leaves out spin–orbit coupling, which is strong on Ru, and can change or remove the moments, and with them the order and any gap.", "r²SCAN can choose the wrong magnetic order, or give one to a crystal that really has none."], "caution": "Some of these results are doubtful; see the notes after them.", "structure": {"cell": {"a": 6.061, "c": 14.481}, "sites": [["K", "3a", 0.2798, 0, "1/3"], ["K", "6c", 0.0883, 0.3711, 0.9171], ["Ru", "3b", 0.3848, 0, "5/6"], ["O", "3b", 0.6745, 0, "5/6"], ["O", "6c", 0.1581, 0.8449, 0.9248], ["O", "6c", 0.2085, 0.6999, 0.7665]], "relaxed_in": "r²SCAN", "before_relaxation": {"source": "a guess, made by putting other elements into another crystal's structure, and relaxing or resizing it with learned potentials", "space_group": "P3_121", "cell": {"a": 6.068, "c": 14.45}, "sites": [["K", "3a", 0.2837, 0, "1/3"], ["K", "6c", 0.0822, 0.3712, 0.9162], ["Ru", "3b", 0.3768, 0, "5/6"], ["O", "3b", 0.6711, 0, "5/6"], ["O", "6c", 0.1485, 0.8454, 0.9232], ["O", "6c", 0.2229, 0.7002, 0.765]]}}, "values": {"formation_energy_eV_per_atom": -1.437, "energy_above_hull_meV_per_atom": 7, "cohesive_energy_eV_per_atom": 4.0, "band_gap_eV": 0.42, "gap_is_direct": false, "least_direct_gap_eV": 0.43, "density_g_per_cm3": 3.23, "volume_Å3_per_atom": 17.06, "magnetic_order": "ferrimagnetic", "kind_of_order_is_decided_in_this_method": false, "net_moment_μB_per_formula_unit": 0.33, "dimensions_of_bonding": 3, "is_polar": false, "nearest_neighbours_Å": {"Ru–O": 1.76, "K–O": 2.61}, "neighbours": {"K1": "6 O (2 at 2.61, 2 at 2.64 and 2 at 3.04 Å)", "K2": "9 O (6 at 2.68 to 2.88 and 3 at 3.33 to 3.43 Å) [1 more O at 3.88 Å]", "Ru": "5 O (1 at 1.76, 2 at 1.80 and 2 at 1.86 Å) [RuO₅ trigonal bipyramid]", "O1": "1 Ru at 1.76 Å and 4 K (2 at 2.68 and 2 at 3.04 Å)", "O2": "1 Ru at 1.80 Å and 5 K (3 at 2.61 to 2.69 and 2 at 3.42 to 3.43 Å)", "O3": "1 Ru at 1.86 Å and 5 K (4 at 2.64 to 2.88 and 1 at 3.33 Å)"}, "shortest_distances_of_other_pairs_Å": {"K–Ru": 3.52, "K–K": 3.53}, "lowest_mixture_of_other_formulas": [{"formula": "K2RuO4", "space_group": "P2_1/c", "share_of_atoms": 0.518, "formation_energy_eV_per_atom": -1.506, "structure_is_by_analogy": true}, {"formula": "K4RuO5", "space_group": "P-1", "share_of_atoms": 0.37, "formation_energy_eV_per_atom": -1.508, "structure_is_by_analogy": true}, {"formula": "KO2", "space_group": "P2_1/c", "share_of_atoms": 0.111, "formation_energy_eV_per_atom": -0.941, "structure_is_from": "the Materials Project"}], "energy_above_that_mixture_meV_per_atom": 7}, "notes_on_the_results": {"notes": ["The relaxed crystal is itself among the listed phases, one built by analogy with a form of Na₃OsO₅.", "The magnetic order is undecided, since the lowest states are too close to rank with confidence.", "The band gap runs from the top of the valence bands at a point near k = (0.18, 0.4, 0.45) in the majority spin to the bottom of the conduction bands at a point near k = (0.2, 0.2, 0.47) in the other. The least direct gap within one spin lies at a point near k = (0.28, 0.17, 0.29). Here k is in the reciprocal axes of the conventional cell.", "Without a U, the gap in r²SCAN of a compound with moments on an open d shell can be several times too narrow."]}, "run_times": {"relaxation_and_ground_state": ["The learned potential PET-MAD, first guess at the structure, which DFT may not use (27 atoms): 12 s on 4 vCPUs (AMD EPYC).", "r²SCAN single point, 4 runs (27 atoms): from 10 s (36 k-points, light settings) to 23 s (36 k-points, spin-polarised) on 4 vCPUs (AMD EPYC), summing to 66 s.", "r²SCAN single point, 10 runs (spin-polarised): from 8 s (54 atoms, 16 k-points, light settings) to 73 s (54 atoms, 72 k-points) on 16 vCPUs, summing to 5.2 min.", "r²SCAN relaxation (27 atoms, 50 k-points, spin-polarised, 7 steps): 40 s on 16 vCPUs (AMD EPYC).", "r²SCAN single point with band energies, 2 runs (27 atoms, 144 k-points, spin-polarised): 82 s (bands at 46 k-points) and 94 s (bands at 107 k-points) on 16 vCPUs.", "Together these used 2.4 vCPU-hours."]}}